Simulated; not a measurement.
{"formula": "Cu2CdGeTe4", "space_group": "I-42m", "property": "quasiparticle band gap", "method": {"name": "G₀W₀ from HSE06 with the DFT code's correction for the incomplete basis, without phonons or spin–orbit coupling", "program": "The DFT code, with the basis correction from", "known_error": "In our tests on 40 compounds of Cu, G₀W₀ from HSE06 with the basis correction and the self-energy's diagonal alone missed 27 measured band gaps by 0.2 eV on average (by 5% in the median) and by 0.9 at worst, and was too wide in 20 and too narrow in 7. It lay from 0.15 eV above to 0.96 eV above the 13 measured optical gaps, which excitons can lower, and differed from them by 14% in the median. Spin–orbit coupling was included in 1 of those tests."}, "notes": ["Spin–orbit coupling on Te can narrow the gap by tenths of an eV or more where its p or d states form a band edge, above all a degenerate one.", "Coordinates of k are in the reciprocal axes of the conventional cell."], "caution": "Some of these results are doubtful; see the notes after them.", "structure": {"cell": {"a": 6.151, "c": 11.914}, "sites": [["Cu", "4d", 0, 0.5, 0.25], ["Cd", "2a", 0, 0, 0], ["Ge", "2b", 0, 0, 0.5], ["Te", "8i", 0.2359, 0.2359, 0.3623]], "relaxed_in": "r²SCAN+rVV10", "starting_structure": "a calculated one from the Materials Project"}, "values": {"band_gap_eV": 0.92, "gap_type": "direct, or nearly so", "valence_top_at": "Γ", "conduction_bottom_at": "Γ", "least_direct_gap_eV": 0.92, "numerical_error_eV": 0.25, "quasiparticle_weight_at_valence_top": 0.75, "quasiparticle_weight_at_conduction_bottom": 0.77, "gap_between_the_same_states_in_HSE06_eV": 0.69, "gap_between_the_same_states_with_bare_exchange_eV": 5.9, "band_gap_with_spin_orbit_eV": null}, "ground_state": {"method": "r²SCAN+rVV10", "program": "dft", "energy_above_hull_meV_per_atom": 13, "band_gap_eV": 0.16, "band_gap_with_spin_orbit_eV": 0.0, "magnetic_order": "none"}, "notes_on_the_results": {"notes": ["Other k-points, in another valley or along a flat band, lie so near an edge in energy that whether the gap is direct is too close to tell. Taken at face value, the conduction band is about as high at the zone-boundary point k = (0.5, 0.5, 0) as at Γ.", "In r²SCAN+rVV10 the conduction-band bottom is at the zone-boundary point k = (0.5, 0.5, 0), where G₀W₀'s band is too near its own bottom to tell which is lower.", "On 64 k-points, with the screening and the empty bands cut off at 100 eV, G₀W₀'s gap is an unconverged 0.64 eV between the final edge states. Extrapolating the mesh, from 32 and 64 points, changes that by +0.06 eV. The DFT code's own correction for the incomplete basis, taken from two further runs on that finer mesh, one without it and one with it and with the program's own choice of bands and screening cutoff, changes it by +0.23 eV. The numerical error is about ±0.25 eV, mostly from the basis. The basis's share of that error isn't measured for this crystal, but is taken as 40% of the correction, and at least 0.25 eV.", "The compact d levels of Cu converge very slowly with the basis in GW, so where they form a band edge, the gap rests on the DFT code's correction for that basis, and may be off by a few tenths of an eV.", "The gap with spin–orbit coupling isn't given as a value. The coupling leaves r²SCAN with little or no gap. Adding its shifts all the same would leave 0.76 eV, which may be far out.", "As is usual, this G₀W₀ takes only the self-energy's diagonal, and linearises the quasiparticle equation. The weights Z are from the runs without the basis correction.", "The DFT code gives the quasiparticle levels and their correction for the basis, and our own scripts extrapolate them in k-points and interpolate them onto a denser mesh of k-points."]}, "run_times": {"this_property": ["G₀W₀@HSE06 quasiparticle energies with their ground state, 2 runs (8 atoms, 580 bands, 100 eV screening cutoff): 41 s (32 k-points) and 88 s (4×4×4 k-mesh) on 16 vCPUs (AMD EPYC).", "r²SCAN+rVV10 single point with band energies, 2 runs (8 atoms, 5×5×5 k-mesh): 8 s (bands at 2 k-points) and 11 s (bands at 10 k-points) on 4 vCPUs (AMD EPYC).", "G₀W₀@HSE06 quasiparticle energies without the basis correction, with their ground state (8 atoms, 4×4×4 k-mesh, 580 bands, 100 eV screening cutoff): 3.6 min on 4 vCPUs (Intel Xeon).", "G₀W₀@HSE06 quasiparticle energies with the basis correction, with their ground state (8 atoms, 4×4×4 k-mesh, 366 bands, 100 eV screening cutoff): 3.4 min on 4 vCPUs (Intel Xeon).", "r²SCAN single point, 2 runs (8 atoms): 18 s (75 k-points) and 19 s (200 k-points) on 4 vCPUs (Intel Xeon).", "r²SCAN single point with band energies, 5 runs (8 atoms, 5×5×5 k-mesh): from 10 s (bands at 7 k-points) to 23 s (bands at 70 k-points) on 4 vCPUs, summing to 74 s.", "r²SCAN+SOC single point with band energies (8 atoms, 75 k-points, with a search for the band edges over many further k-points): 45 s on 16 vCPUs (AMD EPYC).", "Together these used 83 vCPU-minutes."]}}